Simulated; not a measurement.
{"formula": "Ce5Y2O13", "space_group": "R3m", "property": "relaxed structure and formation energy", "method": {"name": "r²SCAN", "program": "dft", "known_error": "On oxides and halides in our tests, it missed measured formation enthalpies by 0.07 eV per atom and volumes by 1% on average. Its competing phases and elements may have used any of our builds. Put on one zero, their energies agreed within 0.13 meV per atom in nine of ten, but about one magnetic run in fifty ended in another state."}, "notes": ["A learned potential took the relaxation's first steps, and DFT finished it. No distortion of lower symmetry was looked for, except any that an order of spins or orbitals brings, so the crystal may be unstable against one.", "The hull is built from a list of measured and predicted phases of these elements, in the same method. Most of those were relaxed by a learned potential and then loosely by DFT, which in a few left the potential's cell as it was.", "In our tests the cohesive energies of 22 transition metals missed by 0.4 eV per atom on average, and a compound carries its elements' errors in proportion.", "A label such as Ce1 counts that element's sites, in the structure's order.", "The formation energy is relative to fcc Ce, hcp Y (ferromagnetic in r²SCAN, unlike the real metal; the moments lower that metal by about 40 meV per Y atom) and O₂ molecules.", "Our list of phases has no other structure of this formula, so none was compared.", "The relaxed crystal is itself among the listed phases, one from the Materials Project.", "The gap in r²SCAN is typically 20 to 30% too narrow, by our tests."], "structure": {"cell": {"a": 3.808, "c": 66.497}, "sites": [["Ce", "3a", 0, 0, 0], ["Ce", "3a", 0, 0, 0.1433], ["Ce", "3a", 0, 0, 0.2857], ["Ce", "3a", 0, 0, 0.4289], ["Ce", "3a", 0, 0, 0.7144], ["Y", "3a", 0, 0, 0.5718], ["Y", "3a", 0, 0, 0.8548], ["O", "3a", 0, 0, 0.0348], ["O", "3a", 0, 0, 0.1066], ["O", "3a", 0, 0, 0.1782], ["O", "3a", 0, 0, 0.2445], ["O", "3a", 0, 0, 0.3204], ["O", "3a", 0, 0, 0.3922], ["O", "3a", 0, 0, 0.4637], ["O", "3a", 0, 0, 0.5401], ["O", "3a", 0, 0, 0.6066], ["O", "3a", 0, 0, 0.6777], ["O", "3a", 0, 0, 0.7493], ["O", "3a", 0, 0, 0.8209], ["O", "3a", 0, 0, 0.9635]], "relaxed_in": "r²SCAN", "before_relaxation": {"source": "a calculated one from the Materials Project", "space_group": "R3m", "cell": {"a": 3.831, "c": 66.899}, "sites": [["Ce", "3a", 0, 0, 0], ["Ce", "3a", 0, 0, 0.143], ["Ce", "3a", 0, 0, 0.2859], ["Ce", "3a", 0, 0, 0.4286], ["Ce", "3a", 0, 0, 0.7143], ["Y", "3a", 0, 0, 0.5719], ["Y", "3a", 0, 0, 0.8546], ["O", "3a", 0, 0, 0.0348], ["O", "3a", 0, 0, 0.1063], ["O", "3a", 0, 0, 0.1779], ["O", "3a", 0, 0, 0.2447], ["O", "3a", 0, 0, 0.3205], ["O", "3a", 0, 0, 0.392], ["O", "3a", 0, 0, 0.4634], ["O", "3a", 0, 0, 0.5401], ["O", "3a", 0, 0, 0.6068], ["O", "3a", 0, 0, 0.6777], ["O", "3a", 0, 0, 0.7491], ["O", "3a", 0, 0, 0.8206], ["O", "3a", 0, 0, 0.9637]]}}, "values": {"formation_energy_eV_per_atom": -3.709, "energy_above_hull_meV_per_atom": 47, "cohesive_energy_eV_per_atom": 6.96, "band_gap_eV": 1.52, "gap_is_direct": false, "least_direct_gap_eV": 1.57, "density_g_per_cm3": 6.48, "volume_Å3_per_atom": 13.92, "magnetic_order": "none", "dimensions_of_bonding": 3, "is_polar": true, "nearest_neighbours_Å": {"Y–O": 2.11, "Ce–O": 2.3}, "neighbours": {"Ce1, Ce2, Ce4 and Ce5": "8 O at 2.32 to 2.44 Å [CeO₈ cube]", "Ce3": "8 O (7 at 2.30 to 2.35 and 1 at 2.74 Å) [CeO₈ cube]", "Y1": "5 O (1 at 2.11, 3 at 2.23 and 1 at 2.31 Å) [YO₅ trigonal bipyramid]", "Y2": "7 O (1 at 2.26, 3 at 2.30 and 3 at 2.52 Å)", "O1, O2, O5, O6, O7, O10, O11 and O13": "4 Ce at 2.30 to 2.44 Å", "O3": "3 Y at 2.30 Å and 1 Ce at 2.32 Å", "O4": "3 Y at 2.23 Å and 1 Ce at 2.74 Å", "O8": "4 Y (1 at 2.11 and 3 at 2.52 Å)", "O9 and O12": "1 Y at 2.26 to 2.31 Å and 3 Ce at 2.32 to 2.35 Å"}, "shortest_distances_of_other_pairs_Å": {"Ce–Y": 3.71, "Ce–Ce": 3.81, "Y–Y": 3.81}, "lowest_mixture_of_other_formulas": [{"formula": "CeO2", "space_group": "Fm-3m", "share_of_atoms": 0.75, "formation_energy_eV_per_atom": -3.718, "structure_is_from": "the Materials Project"}, {"formula": "Y2O3", "space_group": "Ia-3", "share_of_atoms": 0.25, "formation_energy_eV_per_atom": -3.871, "structure_is_from": "the Materials Project"}], "energy_above_that_mixture_meV_per_atom": 47}, "notes_on_the_results": {"notes": ["Through their 8 O, Ce1, Ce4 and Ce5 each share edges with 12 Ce. Through their 8 O, Ce2 and Ce3 each share edges with 9 Ce and 3 Y. Through its 5 O, Y1 shares edges with 3 Ce, and corners with 9 Y (Y–O–Y 117 to 119°). Through its 7 O, Y2 shares edges with 3 Ce and 6 Y, and corners with 3 Y.", "No moments survive from a start with parallel spins.", "The band gap is indirect, from a point near k = (0.23, 0, 0.23) to the zone-boundary point k = (0, 0.5, 1). The least direct gap lies at a point near k = (0.3, 0.28, 0.22). Here k is in the reciprocal axes of the conventional cell."]}, "run_times": {"relaxation_and_ground_state": ["The learned potential PET-MAD, first guess at the structure, which DFT may not use (20 atoms): 9 s on 4 vCPUs (AMD EPYC).", "r²SCAN single point, 2 runs (20 atoms): 45 s (169 k-points) and 54 s (49 k-points, spin-polarised) on 4 vCPUs (Intel Xeon).", "r²SCAN relaxation (20 atoms, 64 k-points, 9 steps): 31 s on 16 vCPUs (Intel Xeon).", "r²SCAN single point with band energies, 2 runs (20 atoms, 49 k-points): 15 s (bands at 43 k-points) and 18 s (bands at 54 k-points) on 16 vCPUs (Intel Xeon).", "r²SCAN single point with band energies (20 atoms, 49 k-points, bands at 31 k-points): 41 s on 4 vCPUs (Intel Xeon).", "Together these used 27 vCPU-minutes."]}}